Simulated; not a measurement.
{"formula": "KCaRhCl6", "space_group": "P-31c", "property": "orbital make-up of the electronic states", "method": {"name": "r²SCAN+rVV10, with Löwdin's projections of the states", "program": "our DFT code", "known_error": "In our tests on 61 crystals, our DFT code and VASP agreed within 0.05 eV on a centre and 1 point on a share nine times in ten, but another choice of orbitals often changes a share by 10 to 60% of itself, and typically moves a centre by 0.1 eV, or by 0.3 for an early metal's d and 0.7 for a metal's p."}, "notes": ["Our DFT code projects the states on free atoms' orbitals, made orthogonal by Löwdin's method, and our own script averages over energy, so counts and shares are approximate.", "A shell's centre is the mean energy of the middle 80% of its filled states, over all its element's atoms, and its marks are the means around their 10% and 90% points. Its count includes its share of the bonds, so a formally empty shell has one too.", "Energies are from the valence-band top, and states are counted down to −12 eV, or −17 for K 3p and Cl 3p. A shell may have gaps between its marks, so its centre is a mean and needn't be a level. Weight in a distant band can pull a mark far out, and the centre too.", "The shares of the highest filled and the lowest empty state are means over any states that are degenerate with them. Those within 0.3 eV can differ, since a flatter band nearby can outweigh that state.", "The rest of the states lies in shells that aren't named, such as most elements' outer s, or in no orbital, as between the atoms. Most metals' empty p shells aren't projected on, so their neighbours' counts and shares take in part of that weight.", "The empty d shell of Ca is projected on for the shares, and not for the counts.", "The d shell of Ca is wide enough to take in part of the neighbours' states, so its weight in the filled states can be too high.", "The remaining notes are on the crystal's structure and ground state.", "In our tests on compounds of Rh, Ir, Pd, Pt or Au with oxygen or a halogen, the gap in r²SCAN+rVV10 was typically 30 to 50% narrower than HSE06's, which may itself be too wide."], "structure": {"cell": {"a": 6.645, "c": 12.974}, "sites": [["K", "2b", 0, 0, 0], ["Ca", "2c", "1/3", "2/3", 0.25], ["Rh", "2d", "2/3", "1/3", 0.25], ["Cl", "12i", 0.0419, 0.3858, 0.6428]], "relaxed_in": "r²SCAN+rVV10", "starting_structure": "a calculated one from the Alexandria database"}, "values": {"filled_shells": {"K 3p": {"electrons_per_atom": 6.0, "centre_eV": -11.99, "lower_mark_eV": -12.0, "upper_mark_eV": -11.9}, "Rh 4d": {"electrons_per_atom": 7.6, "centre_eV": -1.9, "lower_mark_eV": -4.2, "upper_mark_eV": -0.1}, "Cl 3p": {"electrons_per_atom": 5.5, "centre_eV": -2.34, "lower_mark_eV": -4.0, "upper_mark_eV": -0.9}}, "shares_within_0.3_eV_of_the_valence_band_top_percent": {"Rh 4d": 63, "Cl 3p": 35, "Ca 3d": 1, "the rest": 2}, "shares_within_0.3_eV_of_the_conduction_band_bottom_percent": {"Rh 4d": 51, "Cl 3p": 41, "Ca 3d": 1, "the rest": 7}, "shares_of_the_highest_filled_state_percent": {"Rh 4d": 59, "Cl 3p": 40, "Ca 3d": 1, "the rest": 1}, "shares_of_the_lowest_empty_state_percent": {"Rh 4d": 52, "Cl 3p": 39, "Ca 3d": 1, "the rest": 8}}, "ground_state": {"method": "r²SCAN+rVV10", "program": "our DFT code", "energy_above_hull_meV_per_atom": 45, "magnetic_order": "none"}, "notes_on_the_results": {"notes": ["The highest energy at which K 3p holds most of the states is −11.93 eV, and the next band begins 7.50 eV above that."]}, "run_times": {"this_property": ["Our DFT code, r²SCAN+rVV10 single point with density of states, 2 runs (18 atoms, 75 k-points, 500-point k-mesh for the density of states): 33 to 37 s each on 16 vCPUs (Intel Xeon).", "Of these, the runs added for the analysis of the shells (methods run: r²SCAN+rVV10) used 8.8 vCPU-minutes.", "Of these, the runs added for the analysis of the band edges (methods run: r²SCAN+rVV10) used 9.9 vCPU-minutes.", "A calculation may also rest on runs that weren't added for it."]}}